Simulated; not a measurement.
{"formula": "SrBi2HfO6", "space_group": "R3", "property": "band gap", "method": {"name": "HSE06, without phonons or spin–orbit coupling, but for the values that name the coupling", "program": "dft", "known_error": "In our tests on 56 compounds of Tl, Pb or Bi, HSE06 without spin–orbit coupling missed the measured gap by 0.5 eV on average, and was usually too wide."}, "notes": ["HSE06's band edges were sought on its k-mesh, at points where the ground state's bands lie at or near their edges, and where its own levels pointed to a narrower gap. So a place that symmetry doesn't fix is usually taken from those bands, and is only rough.", "The change that spin–orbit coupling makes to the gap is from HSE06 made self-consistent with it.", "In our tests on 16 gaps under 4 eV, HSE06 with the coupling was 0.2 eV narrower than measured on average, and it can be 1 eV narrower in an ionic crystal.", "Coordinates of k are in the reciprocal axes of the conventional cell."], "values": {"band_gap_eV": 4.17, "gap_type": "indirect", "valence_top_at": "near k = (0.65, −0.41, 0.61)", "conduction_bottom_at": "zone-boundary point k = (0, 0.5, 1)", "least_direct_gap_eV": 4.25, "least_direct_gap_at": "near k = (0.14, 0.38, 1.05)", "band_gap_with_spin_orbit_eV": 3.48, "least_direct_gap_with_spin_orbit_eV": 3.52}, "structure": {"cell": {"a": 6.014, "c": 15.065}, "sites": [["Sr", "3a", 0, 0, 0], ["Bi", "3a", 0, 0, 0.2216], ["Bi", "3a", 0, 0, 0.7212], ["Hf", "3a", 0, 0, 0.5128], ["O", "9b", 0.0681, 0.3282, 0.1224], ["O", "9b", 0.0783, 0.6708, 0.2823]], "relaxed_in": "r²SCAN", "starting_structure": "a calculated one from the Alexandria database"}, "ground_state": {"method": "r²SCAN", "program": "dft", "energy_above_hull_meV_per_atom": 103, "band_gap_eV": 3.49, "band_gap_with_spin_orbit_eV": 2.83, "magnetic_order": "none"}, "notes_on_the_results": {"notes": ["At their nearest, the two edges' k-points lie 0.30 Å⁻¹ apart."]}, "run_times": {"this_property": ["HSE06 single point with band energies, 2 runs (10 atoms, 3×3×3 k-mesh): 14 s (bands at 6 k-points) and 14 s (bands at 5 k-points) on 16 vCPUs (AMD EPYC).", "HSE06+SOC single point with band energies (10 atoms, 3×3×3 k-mesh, bands at 5 k-points): 2.0 min on 16 vCPUs (AMD EPYC).", "Together these used 40 vCPU-minutes."]}}